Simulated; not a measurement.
{"series": "SiCl* + H* → HCl* + Si* on δ-Ni₂Si(100)", "what_changes": "the layer that covers the face", "about": "These values are gathered from the members' own records, and the series may have further members that aren't given here. A pair of members is compared in the methods that have both. The methods disagree on it if two put it in opposite orders, each by more than any stated margin, and it's otherwise too close to tell if one is within that margin. Signs are counted likewise. A percentage is null where the mean size is within the margin. Agreement between methods doesn't show that they're right.", "quantities": [{"quantity": "the top above the reactants, in eV", "methods_and_checks": ["Plane-wave PAW DFT. rev-vdW-DF2 made the structures and vibrations, from starts that learned potentials proposed, and r²SCAN+rVV10, optB88-vdW and RPBE are single points on those structures. optB88-vdW is close kin to rev-vdW-DF2, so their agreement shows little. RPBE has no dispersion, so it binds large fragments too weakly, to the slab and to each other. A star marks what is adsorbed. Energies are electronic, with no zero-point energy unless they say so. PET-MAD ran with D3 dispersion. A covered cell keeps its whole layer, and no barrier to getting through that is counted. Against 15 barriers of small molecules on Ru, Rh, Ir and NiAl, derived from measurements (three are those of functionals that match molecular beams, one of them RPBE), the mean absolute error was 0.41 eV (46% of the mean size) in rev-vdW-DF2, 0.50 (55%) in r²SCAN+rVV10, 0.35 (39%) in optB88-vdW and 0.16 (18%) in RPBE. On average rev-vdW-DF2 put the 7 from the gas 0.56 eV (77%) too low, the 5 splittings on the surface 0.29 eV (31%) too low and the 3 recombinations 0.28 eV (22%) too high. In rev-vdW-DF2, 29 differences between them of over 0.2 eV (0.87 on average) were 58% off, and 86% had the right sign. So rev-vdW-DF2 missed our pass mark (0.2 eV and 25%, with differences under 50% off and 85% right in sign). RPBE met it. Trends between faces are barely tested. No measured case had a halogen, a precursor or a large ligand, or was on Mo or a silicide. That check is of clean faces. Among spectators only two values were checked, water's binding among O on Ru and CO's barrier to burning among O on Rh (with 0.44 of a layer, against the measured 0.5), and the mean absolute error was 0.18 eV (20% of the mean size) in rev-vdW-DF2, 0.33 (37%) in r²SCAN+rVV10, 0.18 (21%) in optB88-vdW and 0.27 (30%) in RPBE. These are too few for a pass."], "members": [{"member": "none", "rev-vdW-DF2": 1.26, "r²SCAN+rVV10": 1.33, "optB88-vdW": 1.29, "RPBE": 1.61}, {"member": "Si*, 16 in the cell, or 15.3 a nm²", "note": "Its own record lists doubts.", "rev-vdW-DF2": 1.75, "r²SCAN+rVV10": 1.95, "optB88-vdW": 1.83, "RPBE": 1.7}], "agreement": {"margin": 0.05, "all methods but RPBE": {"on_each_member's_sign": {"agree": 2, "disagree": 0}, "on_each_pair's_order": {"agree": 1, "disagree": 0}}, "all methods": {"on_each_member's_sign": {"agree": 2, "disagree": 0}, "on_each_pair's_order": {"agree": 1, "disagree": 0}}, "r²SCAN+rVV10 against rev-vdW-DF2": {"on_each_member's_sign": {"agree": 2, "disagree": 0}, "on_each_pair's_order": {"agree": 1, "disagree": 0}, "mean_difference": 0.135, "mean_absolute_difference_as_percent_of_the_mean_size": 9.0, "mean_absolute_difference_in_changes_between_members_as_percent_of_their_mean_size": 26.5}, "optB88-vdW against rev-vdW-DF2": {"on_each_member's_sign": {"agree": 2, "disagree": 0}, "on_each_pair's_order": {"agree": 1, "disagree": 0}, "mean_difference": 0.055, "mean_absolute_difference_as_percent_of_the_mean_size": 3.7, "mean_absolute_difference_in_changes_between_members_as_percent_of_their_mean_size": 10.2}, "RPBE against rev-vdW-DF2": {"on_each_member's_sign": {"agree": 2, "disagree": 0}, "on_each_pair's_order": {"agree": 1, "disagree": 0}, "mean_difference": 0.15, "mean_absolute_difference_as_percent_of_the_mean_size": 13.3, "mean_absolute_difference_in_changes_between_members_as_percent_of_their_mean_size": 81.6}}}]}